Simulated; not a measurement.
{"formula": "Sr3LaZn4", "space_group": "P4/mmm", "property": "a calculation that gave no result", "of": {"calculation": "magnetocrystalline anisotropy", "settings": {"functional": "r2SCAN", "self-consistent": false}}, "method": {"name": "magnetocrystalline anisotropy, for the crystal as relaxed in r²SCAN", "program": "dft"}, "caution": "The crystal's structure or ground state is in some doubt; see the notes after the results.", "structure": {"cell": {"a": 3.848, "c": 15.394}, "sites": [["Sr", "1a", 0, 0, 0], ["Sr", "2g", 0, 0, 0.2534], ["La", "1b", 0, 0, 0.5], ["Zn", "2h", 0.5, 0.5, 0.1249], ["Zn", "2h", 0.5, 0.5, 0.3868]], "relaxed_in": "r²SCAN", "starting_structure": "a calculated one from the Alexandria database"}, "ground_state": {"method": "r²SCAN", "program": "dft", "energy_above_hull_meV_per_atom": 42, "magnetic_order": "ferromagnetic", "kind_of_order_is_decided_in_this_method": false}, "notes_on_the_results": {"notes": ["The anisotropy is not settled, since the spins' response to spin–orbit coupling could not be solved.", "The remaining notes are on the crystal's structure and ground state.", "The magnetic order is undecided, since a rougher run with opposed spins, which are slight within the atomic spheres, ended near or below parallel spins and wasn't followed up. DFT often gives a metal weak moments that the real one lacks, so this one's may not be real."]}, "run_times": {"this_calculation": ["r²SCAN single point with force-theorem magnetic anisotropy, stopped by an error (8 atoms, 200 k-points, spin-polarised): 32 s on 16 vCPUs (AMD EPYC)."]}}